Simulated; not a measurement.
{"formula": "KY(TeO3)2", "space_group": "Pnma", "property": "relaxed structure and ground state", "method": {"name": "BLYP", "program": "dft", "in_general": "The crystal is relaxed with density functional theory in a plane-wave PAW code, using BLYP, a GGA functional, with spin. DFT starts from a learned potential's guess (PET-MAD or PET-OMat) where that lies near the starting structure, and from the starting structure too where the guess goes far. A few collinear magnetic orders are tried wherever a moment survives, and the relaxation keeps the starting symmetry unless such an order lowers it. All this is at 0 K, for perfectly ordered crystals, without zero-point energy, spin–orbit coupling, a Hubbard U or long-range dispersion forces."}, "values": {"volume_Å3_per_atom": 19.86, "density_g_per_cm3": 4.01, "formation_energy_eV_per_atom": -1.942, "band_gap_eV": 3.45, "least_direct_gap_eV": 3.45, "magnetic_order": "none"}, "structure": {"cell": {"a": 14.15, "b": 6.112, "c": 9.184}, "sites": [["K", "4c", 0.1157, 0.25, -0.0113], ["Y", "4c", 0.3969, 0.25, 0.7971], ["Te", "4c", 0.2029, 0.25, 0.5013], ["Te", "4c", 0.4291, 0.25, 0.2174], ["O", "4c", 0.3299, 0.25, 0.569], ["O", "4c", 0.466, 0.25, 0.0198], ["O", "8d", -0.0021, 0.5132, 0.7909], ["O", "8d", 0.2116, 0.008, 0.3724]], "relaxed_in": "BLYP", "starting_structure": "a measured one from the Crystallography Open Database", "before_relaxation": {"space_group": "Pnma", "cell": {"a": 13.563, "b": 5.991, "c": 8.56}, "sites": [["K", "4c", 0.1296, 0.25, 0.0043], ["Y", "4c", 0.409, 0.25, 0.7878], ["Te", "4c", 0.197, 0.25, 0.5042], ["Te", "4c", 0.4202, 0.25, 0.2213], ["O", "4c", 0.3311, 0.25, 0.5528], ["O", "4c", 0.4783, 0.25, 0.0248], ["O", "8d", 0.0104, 0.5127, 0.8066], ["O", "8d", 0.2007, 0.0116, 0.3676]]}}, "measured": ["Measured at 298 K: a = 13.563 Å, b = 5.991 Å and c = 8.560 Å (Kim et al., Inorganic Chemistry, 2014; COD 4341954). The relaxed volume is 14.2% larger. In the measured cell, the relaxed fractional coordinates put every atom within 0.24 Å of its measured place."], "notes_on_the_results": {"notes": ["Relaxed KY(TeO₃)₂: space group Pnma, 40 atoms in the primitive cell, 19.86 Å³ per atom, 4.01 g/cm³", "Neighbours: K has 8 O at 2.94 to 3.24 Å. Y has 6 O (1 at 2.27, 3 at 2.30 and 2 at 2.31 Å) [YO₆ octahedron, angles 86 to 93°]. Te1 and Te2 have 3 O at 1.89 to 1.90 Å [TeO₃ trigonal pyramid]. O1 and O3 have 1 Te at 1.90 Å, 1 Y at 2.30 Å and 2 K at 2.94 to 3.24 Å. O2 has 1 Te at 1.89 Å and 1 Y at 2.27 Å. O4 has 1 Te at 1.90 Å, 1 Y at 2.31 Å and 1 K at 3.10 Å.", "Formation energy: −1.942 eV per atom, from bcc K (space group Im-3m), hcp Y (space group P6_3/mmc), trigonal Te (space group P3_121) and O₂ molecules.", "Magnetism: no moments survive from a start with parallel spins.", "Band gap (BLYP): 3.45 eV, direct, at Γ."]}, "run_times": {"this_calculation": ["The learned potential PET-MAD, first guess at the structure, which DFT may not use (40 atoms): 13 s on 4 vCPUs (AMD EPYC).", "BLYP single point (40 atoms, 18 k-points, spin-polarised): 42 s on 4 vCPUs (AMD EPYC).", "BLYP single point (40 atoms, 48 k-points): 13 s on 16 vCPUs (AMD EPYC).", "BLYP relaxation, 2 runs (40 atoms): 10 s (12 k-points, 2 steps) and 14 s (18 k-points, 7 steps) on 16 vCPUs (AMD EPYC).", "BLYP single point with band energies (40 atoms, 12 k-points, bands at 80 k-points): 31 s on 16 vCPUs (Intel Xeon).", "BLYP single point with band energies (40 atoms, 12 k-points, bands at 7 k-points): 31 s on 4 vCPUs (AMD EPYC).", "Together these used 24 vCPU-minutes."]}}